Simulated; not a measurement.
{"formula": "Li2Pd3B", "space_group": "P4_332", "property": "sound speeds, the Debye temperature, and rough estimates of the thermal conductivity", "method": {"name": "Christoffel's equation for sound, starting from the crystal as relaxed in vdW-DF3-opt2", "program": "VASP 6.6.1", "run_in": "vdW-DF3-opt2", "by_quantity": ["Debye temperature, longitudinal speed of sound, transverse speed of sound: vdW-DF3-opt2, from the elastic constants"], "in_general": "The elastic constants, from strained cells in the ground state's own method, give the speeds and the Debye temperature. Cahill's model gives the conductivity of a glass, and Slack's formula a rough one for the crystal, with no scattering calculated and the anharmonicity guessed from Poisson's ratio. In our test on 51 measured crystals, with r²SCAN's elastic constants, Slack's was typically off by a factor of 2.6, either way. The ground state's own program gives the stresses. Our own scripts fit the elastic constants to them, and apply the published formulas."}, "caution": "Some of these results are doubtful; see the notes after them.", "values": {"longitudinal_sound_speed_of_a_polycrystal_in_km/s": 4.77, "shear_sound_speed_of_a_polycrystal_in_km/s": 2.08, "Debye_mean_of_the_sound_speeds_in_km/s": 2.31, "highest_sound_speed_in_any_direction_in_km/s": 5.09, "lowest_sound_speed_in_any_direction_in_km/s": 1.5, "acoustic_impedance_of_a_polycrystal_in_MRayl": 35.1, "Debye_temperature_from_the_elastic_constants_in_K": 293, "least_lattice_thermal_conductivity_at_300_K_by_Cahill's_model_in_W/(m_K)": 0.82, "lattice_thermal_conductivity_at_300_K_by_Slack's_formula_in_W/(m_K)": null}, "structure": {"cell": {"a": 6.772}, "sites": [["Li", "8c", 0.4453, 0.4453, 0.4453], ["Pd", "12d", 0.125, 0.6945, 0.5555], ["B", "4a", 0.125, 0.125, 0.125]], "relaxed_in": "vdW-DF3-opt2", "starting_structure": "a measured one from the Crystallography Open Database"}, "notes_on_the_results": {"notes": ["Sound, from the elastic constants by VASP's vdW-DF3-opt2: in a polycrystal 4.77 km/s lengthwise and 2.08 in shear, from a bulk modulus of 125 GPa, a shear modulus of 31.8 GPa and a density of 7.35 g/cm³. Its acoustic impedance is 35.1 MRayl.", "The three waves' speeds in km/s are 4.47, 2.59 and 2.59 along a. Over all directions they range from 1.50 to 5.09.", "Debye temperature: 293 K, from a mean speed of 2.31 km/s, which is over the single crystal's directions and weights the slowest waves most.", "Cahill's model gives 0.82 W/(m K) at 300 K for the conductivity that its lattice would have as a glass, which is roughly the least that it could have.", "In vdW-DF3-opt2 it is a metal, whose electrons carry and scatter heat, so Slack's estimate is left out.", "A strain moves atoms by up to 0.11 Å, so a constant may depend on the strain's size."]}, "run_times": {"this_calculation": ["The learned potential PET-OMat, finite-difference Hessian to precondition DFT's relaxation, 3 runs (24 atoms): 9 to 10 s each on 4 vCPUs, summing to 29 s.", "VASP, vdW-DF3-opt2 relaxation in a fixed cell for the elastic constants, 3 runs (24 atoms, 9×9×9 k-mesh): from 5.5 min (3 steps) to 89 min (11 steps) on 32 vCPUs, summing to 3.0 h.", "VASP, vdW-DF3-opt2 single point for the elastic constants (24 atoms, 9×9×9 k-mesh): 2.5 min on 32 vCPUs (AMD EPYC).", "Together these used 98 vCPU-hours."]}}